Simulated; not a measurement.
{"formula": "Li3FeCuH6", "space_group": "R-3m", "property": "effective masses", "method": {"name": "r²SCAN without spin–orbit coupling or phonons, as the bare bands' conductivity masses, averaged over each edge's carriers at 300 K", "program": "The DFT code and BoltzTraP2 26.3.1"}, "notes": ["A carrier's mass is the harmonic mean over directions.", "The distance to the next band is the least at one k-point, among the states within 0.1 eV of the edge.", "Spin–orbit coupling splits a degenerate valence top, and can make the holes' density-of-states mass lighter.", "Values are capped at 50 mₑ. A heavier mass is only rough, and the interpolation's noise can make it far too light.", "Coordinates of k are in the reciprocal axes of the conventional cell.", "The remaining notes are on the crystal's structure and ground state.", "The gap in r²SCAN is typically 20 to 30% too narrow, by our tests.", "r²SCAN puts the magnetic metals Cr, Fe and Co too low in energy beside many of their compounds, so this crystal's energy above the hull may be too high."], "caution": "Some of these results are doubtful; see the notes after them.", "structure": {"cell": {"a": 8.201, "c": 4.787}, "sites": [["Li", "9d", 0.5, 0, 0.5], ["Fe", "3a", 0, 0, 0], ["Cu", "3b", 0, 0, 0.5], ["H", "18h", 0.0908, 0.9092, 0.1966]], "relaxed_in": "r²SCAN", "starting_structure": "a calculated one, made by putting other elements into a structure from the Materials Project or the Crystallography Open Database and relaxing it with the learned potential PET-OMat"}, "values": {"electron_mass_mₑ": 0.77, "electron_masses_by_direction_mₑ": {"in the ab plane": 0.83, "along c": 0.68}, "electron_density_of_states_mass_mₑ": 1.8, "effective_density_of_conduction_states_at_300_K_per_cm3": 5.9e+19, "conduction_bottom_at": "zone-boundary point k = (0, 1, 0.5)", "distance_to_the_next_conduction_band_eV": 0.0, "hole_mass_mₑ": 6.3, "hole_masses_by_direction_mₑ": {"in the ab plane": "over 50", "along c": 2.2}, "hole_density_of_states_mass_mₑ": 22, "effective_density_of_valence_states_at_300_K_per_cm3": 2.5e+21, "valence_top_at": "Γ", "distance_to_the_next_valence_band_eV": 0.0}, "ground_state": {"method": "r²SCAN", "program": "dft", "energy_above_hull_meV_per_atom": 48, "magnetic_order": "none"}, "notes_on_the_results": {"notes": ["Two bands meet at the conduction bottom, to within 5 meV.", "Holes, whose edge lies at Γ: 120 mₑ in the ab plane and 2.17 along c, with a harmonic mean of 6.28. Their density-of-states mass, with all bands and valleys, is 21.6 mₑ. Two bands meet at the edge, to within 5 meV.", "HSE06 puts the valence top at zone-boundary point k = (0.5, 0.5, 0), so the holes' masses may differ from these.", "The gap of these bands, 1.51 eV, is well under HSE06's with spin–orbit coupling, 3.28, but HSE06 can overstate the gaps of such compounds, so either may be the nearer."], "on_the_method": {"known_error": "We have no test on bands as narrow as its holes', whose masses depend strongly on the functional, and whose real carriers often hop as small polarons."}}, "run_times": {"this_property": ["r²SCAN single point with band energies, 2 runs (11 atoms, 5×5×5 k-mesh): 4 s (bands at 44 k-points) and 6 s (bands at 85 k-points) on 4 vCPUs.", "r²SCAN single point with band energies, 4 runs (11 atoms, 5×5×5 k-mesh): from 5 s to 7 s (both of those: bands at 320 k-points) on 16 vCPUs, summing to 25 s.", "BoltzTraP2, band interpolation and Boltzmann transport (11 atoms, 5 bands, 639 irreducible k-points): 45 s on 4 vCPUs (Intel Xeon).", "Together these used 10 vCPU-minutes."]}}